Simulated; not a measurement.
{"formula": "Ag2Ga2Te3S", "space_group": "C2", "property": "Seebeck coefficient against doping and temperature", "of": {"carriers": "electrons"}, "method": {"name": "Boltzmann equation at a constant relaxation time, on HSE06's bands with spin–orbit coupling, as our own script fitted them to its levels and r²SCAN's", "program": "The DFT code and BoltzTraP2 26.3.1", "known_error": "In our tests on 16 doped crystals with gaps under 1 eV in r²SCAN, it missed 66 measured coefficients by 20 μV/K in the median, and nine in ten by under 70."}, "notes": ["BoltzTraP2 interpolated the bands from 193 k-points that symmetry leaves distinct, and misses further points near the edges by about 2 meV.", "Each mass is that of one parabolic band with as many electrons and the same conductivity or Seebeck coefficient.", "The values without an axis are for grains of all orientations side by side. In so low a symmetry the axes are the conductivity's principal ones, which are found anew at each doping and temperature.", "While one sign of carrier conducts, the coefficient depends on how the relaxation time changes with energy, and not on its length. The second set of values has scattering in proportion to the density of states, which in doped crystals missed measurements by more, nearly always falling short, and sometimes had the wrong sign.", "Doping only moves the Fermi level in the static crystal's bands, which is crude at 10²¹ per cm³. Phonon drag and polarons are left out, and whether the crystal can be so doped or so heated isn't calculated.", "The remaining notes are on the crystal's structure and ground state.", "r²SCAN+rVV10 puts Cu's and Ag's filled d levels too high, so such a compound's gap is typically 0.6 to 1.1 eV too narrow, and can close.", "With spin–orbit coupling a gap in r²SCAN+rVV10 is usually too narrow, so it needn't be nearer the real one than the gap without."], "caution": "Some of these results are doubtful; see the notes after them.", "structure": {"cell": {"a": 12.958, "b": 6.262, "c": 6.096, "beta": 116.7}, "sites": [["Ag", "4c", 0.1103, 0, 0.8224], ["Ga", "4c", 0.1204, 0.469, 0.3841], ["Te", "2a", 0, 0.7094, 0], ["Te", "4c", 0.2462, 0.2209, 0.2574], ["S", "2b", 0, 0.276, 0.5]], "relaxed_in": "r²SCAN+rVV10", "starting_structure": "a calculated one, made by putting other elements into a structure from the Materials Project or the Crystallography Open Database and relaxing it with the learned potential PET-OMat"}, "values": {"net_doping_per_cm3": [1e+18, 1e+19, 1e+20, 1e+21], "seebeck_coefficient_microvolt_per_K": {"300 K": [-232, -82, -24, null], "600 K": [-323, -147, -55, null], "900 K": [-385, -201, -93, null]}, "seebeck_coefficient_with_scattering_by_density_of_states_microvolt_per_K": {"300 K": [-182, -45, 4, null], "600 K": [-264, -92, 8, null], "900 K": [-316, -132, 0, null]}, "seebeck_coefficient_by_axis_microvolt_per_K": {"best conducting": {"300 K": [-232, -82, -24, null], "600 K": [-324, -148, -55, null], "900 K": [-385, -201, -92, null]}, "second": {"300 K": [-232, -82, -24, null], "600 K": [-324, -148, -58, null], "900 K": [-386, -202, -98, null]}, "third": {"300 K": [-232, -82, -23, null], "600 K": [-323, -146, -53, null], "900 K": [-383, -199, -88, null]}}, "conductivity_over_relaxation_time_1e18_per_ohm_m_s": {"300 K": [0.21, 1.8, 12, null], "600 K": [0.19, 1.7, 11, null], "900 K": [0.17, 1.6, 10, null]}, "conductivity_over_relaxation_time_by_axis_1e18_per_ohm_m_s": {"best conducting": {"300 K": [0.24, 2.1, 14, null], "600 K": [0.21, 2.0, 13, null], "900 K": [0.19, 1.8, 12, null]}, "second": {"300 K": [0.19, 1.7, 11, null], "600 K": [0.17, 1.6, 11, null], "900 K": [0.16, 1.5, 9.9, null]}, "third": {"300 K": [0.19, 1.7, 10, null], "600 K": [0.17, 1.6, 9.8, null], "900 K": [0.15, 1.4, 9.1, null]}}, "undoped_seebeck_coefficient_microvolt_per_K": {"900 K": -496}, "undoped_seebeck_coefficient_with_scattering_by_density_of_states_microvolt_per_K": {"900 K": -738}, "undoped_seebeck_coefficient_by_axis_microvolt_per_K": {"best conducting": {"900 K": -548}, "second": {"900 K": -426}, "third": {"900 K": -507}}, "undoped_conductivity_over_relaxation_time_1e18_per_ohm_m_s": {"900 K": 0.001}, "undoped_conductivity_over_relaxation_time_by_axis_1e18_per_ohm_m_s": {"best conducting": {"900 K": 0.0011}, "second": {"900 K": 0.00097}, "third": {"900 K": 0.00095}}, "undoped_carriers_of_each_sign_per_cm3": {"900 K": 5000000000000000.0}, "fermi_level_above_the_conduction_band_bottom_eV": {"300 K": [0.0, 0.12, 0.44, null], "600 K": [-0.06, 0.1, 0.42, null], "900 K": [-0.15, 0.05, 0.38, null]}, "conductivity_mass_in_electron_masses": {"300 K": [0.14, 0.15, 0.24, null], "600 K": [0.15, 0.16, 0.25, null], "900 K": [0.17, 0.18, 0.27, null]}, "seebeck_mass_in_electron_masses": {"300 K": [0.13, 0.13, 0.17, null], "600 K": [0.13, 0.14, 0.2, null], "900 K": [0.14, 0.15, 0.24, null]}, "highest_power_factor_over_relaxation_time_1e10_W_per_m_K2_s": {"300 K": 1.4, "600 K": 4.7, "900 K": 13}, "doping_at_that_power_factor_per_cm3": {"300 K": 4e+18, "600 K": 2e+20, "900 K": 2e+20}, "seebeck_coefficient_at_that_power_factor_microvolt_per_K": {"300 K": -134, "600 K": -57, "900 K": -90}, "with_a_coefficient_of_at_least_100_microvolt_per_K": {"highest_power_factor_over_relaxation_time_1e10_W_per_m_K2_s": {"600 K": 3.7, "900 K": 7.9}, "doping_at_that_power_factor_per_cm3": {"600 K": 1e+19, "900 K": 7e+19}, "seebeck_coefficient_at_that_power_factor_microvolt_per_K": {"600 K": -133, "900 K": -100}}, "gap_of_these_bands_eV": 1.32}, "ground_state": {"method": "r²SCAN+rVV10", "program": "dft", "energy_above_hull_meV_per_atom": 20, "magnetic_order": "none"}, "notes_on_the_results": {"notes": ["The bands are r²SCAN's, corrected by a fit to HSE06's own levels at 39 k-points. Near the edges the fit misses a point that is left out of it by about 3 meV, on average.", "The bands have a gap of 1.32 eV, against a gap of 0.86 eV in r²SCAN with spin–orbit coupling.", "Within 0.3 eV of their bottom, the conduction bands have minima at Γ (one valley).", "The undoped values hang on the gap, and the coefficient above all on the assumption that electrons and holes have the same relaxation time. At 900 K they hold only for a perfect crystal, since a real one's defects can outnumber so few carriers. At 300 and 600 K the gap is too wide for the sums to give them.", "A null Seebeck coefficient at one doping is where the Fermi level would lie over 0.5 eV beyond the gap, which wasn't calculated.", "The highest power factor is sought among the dopings of 10¹⁷ to 10²¹ per cm³ that give the coefficient the carriers' own sign, and leave the Fermi level within 0.5 eV of the gap. At 600 and 900 K it is still rising at one of those limits. At 600 and 900 K its coefficient is under 100 μV/K in size, so the carriers' own conduction of heat would leave a poor thermoelectric."]}, "run_times": {"this_property": ["r²SCAN single point, 2 runs (8 atoms): 10 s (48 k-points) and 20 s (180 k-points) on 4 vCPUs (AMD EPYC).", "r²SCAN single point with band energies (8 atoms, 120 k-points, bands at 157 k-points): 14 s on 16 vCPUs (AMD EPYC).", "r²SCAN single point with band energies (8 atoms, 120 k-points, bands at 5 k-points): 17 s on 4 vCPUs (AMD EPYC).", "r²SCAN+SOC single point with band energies, 5 runs (8 atoms, 96 k-points): from 14 s (bands at 12 k-points) to 98 s (bands at 97 k-points) on 16 vCPUs (AMD EPYC), summing to 3.7 min.", "Gaussian-process model of a hybrid's correction to the bands, 3 runs: 1 s each on 4 vCPUs (AMD EPYC), summing to 3 s.", "HSE06+SOC single point with band energies, 2 runs (8 atoms, 16 k-points, light settings): 3.2 min (bands at 14 k-points) and 3.4 min (bands at 18 k-points) on 16 vCPUs (AMD EPYC).", "BoltzTraP2, band interpolation and Boltzmann transport (8 atoms, 10 bands, 193 irreducible k-points): 17 s on 4 vCPUs (AMD EPYC).", "BoltzTraP2, band interpolation and search for valleys (8 atoms, 10 bands, 193 irreducible k-points): 12 s on 4 vCPUs (AMD EPYC).", "Together these used 2.9 vCPU-hours."]}}